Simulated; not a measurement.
{"formula": "La2Zn17", "space_group": "R-3m", "property": "plasma frequency and Fermi velocity", "method": {"name": "r²SCAN", "program": "The DFT code and BoltzTraP2 26.3.1", "known_error": "In our tests on 28 metals, its plasma frequencies missed the measured ones by 13% in the median and were mostly too high, most of all in the magnets Fe and FeSn, at 1.7 and 2.6 times the measured."}, "notes": ["BoltzTraP2 interpolated the bands from 1353 irreducible k-points. The sums over the Fermi surface are at 300 K, without spin–orbit coupling. The plasma frequency is Drude's, unscreened. All electrons are taken to have one mean free path λ, which isn't calculated. Correlations that make electrons heavier are left out."], "values": {"plasma_frequency_eV": 4.02, "rms_fermi_velocity_1e5_m_per_s": 6.98, "resistivity_times_mean_free_path_1e-16_ohm_m2": 22.1, "lowest_plasma_frequency_eV": 3.97, "highest_plasma_frequency_eV": 4.11, "resistivity_times_mean_free_path_along_best_axis_1e-16_ohm_m2": 21.7, "resistivity_times_mean_free_path_along_worst_axis_1e-16_ohm_m2": 22.3}, "structure": {"cell": {"a": 9.018, "c": 13.173}, "sites": [["La", "6c", 0, 0, 0.3369], ["Zn", "6c", 0, 0, 0.0978], ["Zn", "9d", 0.5, 0, 0.5], ["Zn", "18f", 0.2886, 0, 0], ["Zn", "18h", 0.1642, 0.8358, 0.4886]], "relaxed_in": "r²SCAN", "starting_structure": "a measured one from the Crystallography Open Database"}, "ground_state": {"method": "r²SCAN", "program": "dft", "energy_above_hull_meV_per_atom": 0, "magnetic_order": "none"}, "notes_on_the_results": {"notes": ["The plasma frequency is 3.97 eV in the ab plane and 4.11 along c, with a root mean square of 4.02.", "The resistivity times λ is 22.3 × 10⁻¹⁶ Ω m² in the ab plane and 21.7 along c, with a harmonic mean of 22.1."]}, "run_times": {"this_property": ["r²SCAN single point with band energies, 9 runs (19 atoms, 175 k-points): from 9 s (bands at 35 k-points) to 99 s (bands at 1,353 k-points) on 16 vCPUs (AMD EPYC), summing to 5.5 min.", "BoltzTraP2, band interpolation and Boltzmann transport, 5 runs (19 atoms): from 4 s (5 bands, 35 irreducible k-points) to 11 s (6 bands, 1,353 irreducible k-points) on 4 vCPUs (AMD EPYC), summing to 32 s.", "Together these used 91 vCPU-minutes."]}}